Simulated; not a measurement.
{"material": "amorphous SiO₂/largely crystalline HfO₂ with an oxide layer of Mo", "family": "dipole layers between amorphous silica and largely crystalline hafnia", "design": {"dopant": "Mo", "codopant": null, "share": 50}, "added_cations_1e14_per_cm2": {"Mo": 7.26}, "method": "Learned potentials made this structure. NEP89 quenched the two films, and PET-MAD relaxed them, and then, with every mass set to 25 u, melted the middle of the stack at 5000 K, held it at 3200 K for 4.5 ps, cooled it to 1400 K in 9 ps and then to 100 K, and relaxed it. r²SCAN at 500 eV (PAW, Γ point, dipole correction) then relaxed it for up to 12 steps, towards 0.12 eV/Å. Atoms tagged 0 stayed where the potentials put them, and those tagged 2 moved as one body. The undoped stacks' and crystalline oxides' values were calculated beforehand in the DFT code, with the same PAW files. A threshold shift is the vacuum step of a blank, which is the same stack with a layer of HfO₂, less this stack's.", "check_against_measurements": "This method missed its check: for six elements, differences between mean shifts were 0.32 V off, where 0.25 was allowed and predicting no change gives 0.44. That supports a large change's direction, and not its size. The other quantities are unchecked. No measured shift was compared for Mo.", "limits": "There is no silicon channel, gate metal or fixed charge, and the layer was put at the interface by hand. The potentials have no explicit long-range electrostatics. PET-MAD's energies favour large dipoles more than r²SCAN's do, so it probably exaggerates differences between layers. The slab's free faces can set its gap. The melt's height is fixed by an assumed volume for each oxide, which the added thickness mostly repeats.", "note": "This is one small glass. Its step scatters from glass to glass by 0.6 to 1.2 V, depending on the layer, so only the mean of many is a prediction. A state's shares are as the DFT code divides it among the atoms, and another division would give other shares.", "zero_of_the_shifts": "The blank only adds HfO₂ to HfO₂, which should shift nothing, yet its vacuum step lies 0.26 ± 0.05 V from that of the stack with no layer, for an unknown cause. So the zero of these shifts is unsure by about that much, and those from the blank were mostly more negative than the measured ones. This layer's mean shift is negative from the blank and positive from the stack with no layer, so the calculation doesn't show which way it moves a threshold.", "threshold_shift_of_all_cells_V": {"mean": -0.252, "standard_error": 0.083, "cells": 124, "mean_from_the_stack_with_no_layer": 0.008}, "r2SCAN": {"vacuum_step_hafnia_less_silica_eV": -0.804, "slab_gap_eV": 2.624, "highest_filled_state_shares": {"O": 0.95, "Si": 0.0, "Hf": 0.05, "Mo": 0.0}, "lowest_empty_state_shares": {"O": 0.41, "Si": 0.0, "Hf": 0.02, "Mo": 0.58}, "threshold_shift_V": -0.298, "largest_force_left_eV_per_angstrom": 2.296, "dopants": {"Mo": {"effective_coordination_number": 3.88, "oxygen_bond_angstrom": 1.78, "share_of_its_oxygens_on_Si": 0.14, "share_of_its_oxygens_on_Hf": 0.31}}, "Si_O_Si_bridges": 46, "oxygens_on_one_Si": 4, "O_O_bonds": 0}, "structure_from_the_learned_potentials": {"cell_angstrom": [10.5, 10.5, 31.0], "elements": "O Si O Si O O Si Si O Si O Si O O O O Si O O O O Si Si O O O Si O O O O O Si O O O O Si O O O O Si O O Si Si Si O O O Si O O Si O O O O O O Si Si O O O O O Si Si Si Si O O O O O Hf O Hf O Hf O O O O Hf O O O Hf O O O Hf Hf O O O O O Hf O O O Hf O O O O O Hf Hf Hf Hf Hf Hf O O Hf O O O O Hf Hf O Hf O O Hf O Hf O O O O Hf Hf Hf O O O O O Mo Mo O O Mo O Mo O O Mo O O O O Mo O Mo O O O O Mo O O O O O O O O O", "tags": "11000111100000111010100001100110101010001001010000001100100111111111110012121112111122121221121111122122122212211212212221221212222211112212121111111111111111111111111111111111", "positions_angstrom": [[3.48, 10.463, 20.334], [7.01, 2.339, 11.318], [5.775, 4.204, 5.611], [0.482, 7.724, 6.254], [7.397, 4.171, 7.621], [2.551, 3.638, 10.034], [5.46, 10.384, 10.923], [4.59, 7.796, 11.91], [6.814, 3.635, 12.281], [7.151, 4.893, 6.174], [1.87, 5.605, 8.49], [2.647, 4.184, 8.5], [4.549, 8.046, 6.512], [10.038, 4.964, 7.486], [6.971, 2.617, 9.72], [7.249, 5.294, 10.467], [6.481, 6.54, 9.819], [0.224, 9.252, 5.71], [7.656, 7.664, 9.742], [6.677, 8.81, 7.625], [5.8, 1.295, 11.624], [1.114, 0.074, 6.163], [10.056, 5.0, 5.855], [2.691, 8.866, 8.415], [0.391, 0.531, 7.531], [1.149, 5.122, 11.777], [1.722, 3.627, 11.43], [0.072, 7.45, 7.83], [1.223, 1.496, 5.381], [10.043, 5.783, 9.887], [10.065, 10.372, 12.039], [8.544, 4.627, 5.35], [2.853, 9.191, 9.993], [0.797, 4.043, 5.374], [1.284, 8.8, 13.214], [3.434, 2.932, 5.666], [6.707, 10.107, 9.906], [5.918, 7.465, 7.143], [4.088, 4.281, 7.765], [10.306, 6.548, 5.372], [4.538, 7.061, 13.344], [8.363, 1.619, 7.716], [0.286, 5.98, 8.51], [0.58, 2.468, 11.63], [2.669, 10.062, 6.216], [7.507, 5.08, 12.07], [9.507, 0.617, 8.338], [7.537, 9.067, 8.971], [5.611, 6.534, 8.436], [2.092, 7.518, 6.202], [8.942, 9.605, 8.443], [4.738, 3.371, 6.568], [8.458, 1.819, 11.8], [9.913, 1.216, 9.755], [7.131, 2.637, 8.105], [1.788, 3.089, 7.628], [9.111, 5.228, 12.265], [5.706, 2.26, 7.339], [6.842, 6.506, 6.206], [6.935, 6.112, 13.18], [4.015, 10.34, 10.149], [9.92, 1.346, 11.342], [5.814, 6.563, 14.246], [5.399, 6.837, 10.943], [2.846, 3.289, 12.561], [3.215, 8.013, 11.076], [5.353, 9.226, 12.06], [1.375, 9.559, 10.541], [0.496, 9.066, 11.818], [10.294, 5.968, 11.457], [1.808, 2.898, 5.99], [3.081, 8.616, 6.85], [9.017, 0.347, 21.935], [2.019, 9.178, 25.646], [1.168, 9.531, 15.89], [5.519, 9.176, 25.642], [1.119, 1.453, 17.121], [0.25, 6.971, 21.522], [9.034, 8.153, 21.828], [3.77, 2.778, 25.208], [3.829, 5.415, 20.062], [3.681, 6.891, 21.481], [0.482, 0.214, 20.099], [8.884, 2.906, 21.752], [3.772, 4.248, 23.817], [7.272, 4.247, 23.826], [5.703, 4.595, 20.32], [2.028, 6.735, 25.59], [5.645, 0.341, 21.85], [0.269, 4.251, 23.829], [7.269, 2.774, 25.212], [5.87, 5.379, 18.233], [0.068, 8.265, 19.932], [9.019, 6.734, 25.597], [1.924, 9.122, 19.758], [0.2, 1.616, 21.484], [2.973, 2.855, 20.309], [5.505, 2.932, 21.499], [1.996, 8.131, 21.598], [2.023, 3.926, 25.638], [7.274, 1.522, 23.626], [3.817, 1.546, 21.481], [3.778, 6.776, 23.632], [0.262, 1.525, 23.631], [1.971, 5.534, 21.855], [5.522, 5.365, 24.114], [0.267, 9.496, 23.832], [7.272, 6.774, 23.635], [7.396, 5.752, 20.281], [3.768, 9.496, 23.825], [9.018, 3.925, 25.646], [9.077, 4.381, 20.388], [2.008, 4.442, 19.742], [3.771, 8.027, 25.219], [9.108, 9.603, 20.23], [0.269, 8.03, 25.226], [9.02, 5.366, 24.122], [7.296, 3.293, 19.709], [5.521, 1.482, 25.578], [7.27, 8.026, 25.222], [3.768, 1.521, 23.626], [6.057, 3.04, 17.128], [7.272, 9.494, 23.828], [5.521, 6.732, 25.592], [5.243, 9.437, 20.135], [0.268, 2.778, 25.216], [8.0, 0.86, 19.71], [5.52, 0.11, 24.109], [0.272, 6.777, 23.64], [9.018, 9.177, 25.65], [2.018, 0.113, 24.115], [5.517, 3.924, 25.639], [7.238, 7.256, 21.586], [1.981, 0.912, 22.131], [0.23, 5.69, 19.889], [9.199, 5.55, 22.015], [2.018, 1.486, 25.583], [9.018, 0.114, 24.116], [7.233, 1.773, 21.421], [2.023, 5.367, 24.116], [7.243, 8.758, 20.121], [9.016, 1.483, 25.589], [0.354, 3.215, 20.239], [5.513, 5.67, 22.008], [5.657, 9.078, 18.023], [2.505, 2.989, 14.367], [5.045, 4.54, 16.961], [1.044, 4.67, 17.766], [5.574, 5.395, 15.327], [6.948, 1.676, 18.224], [8.864, 2.306, 17.713], [1.214, 8.097, 14.937], [4.206, 7.067, 16.988], [3.559, 4.25, 17.785], [2.718, 0.532, 16.652], [6.224, 7.862, 15.195], [9.121, 6.319, 17.989], [5.375, 8.147, 21.715], [10.318, 7.587, 11.659], [0.283, 6.273, 17.592], [9.444, 0.735, 15.397], [9.832, 0.933, 17.027], [1.46, 7.474, 18.142], [3.768, 8.06, 19.764], [5.614, 1.075, 19.24], [7.05, 0.531, 16.987], [5.036, 8.464, 16.519], [9.501, 9.963, 17.95], [3.867, 1.619, 17.176], [0.098, 6.846, 15.712], [2.436, 1.223, 14.762], [3.999, 9.734, 15.767], [2.703, 7.358, 15.074], [1.062, 3.748, 14.8], [2.611, 9.876, 17.968], [3.804, 3.661, 15.274]]}, "structure_after_r2SCAN": {"cell_angstrom": [10.5, 10.5, 31.0], "elements": "O Si O Si O O Si Si O Si O Si O O O O Si O O O O Si Si O O O Si O O O O O Si O O O O Si O O O O Si O O Si Si Si O O O Si O O Si O O O O O O Si Si O O O O O Si Si Si Si O O O O O Hf O Hf O Hf O O O O Hf O O O Hf O O O Hf Hf O O O O O Hf O O O Hf O O O O O Hf Hf Hf Hf Hf Hf O O Hf O O O O Hf Hf O Hf O O Hf O Hf O O O O Hf Hf Hf O O O O O Mo Mo O O Mo O Mo O O Mo O O O O Mo O Mo O O O O Mo O O O O O O O O O", "tags": "11000111100000111010100001100110101010001001010000001100100111111111110012121112111122121221121111122122122212211212212221221212222211112212121111111111111111111111111111111111", "positions_angstrom": [[4.123, 11.324, 20.21], [7.037, 2.382, 11.322], [5.775, 4.204, 5.611], [0.482, 7.724, 6.254], [7.397, 4.171, 7.621], [2.558, 3.638, 10.034], [5.5, 10.434, 10.872], [4.636, 7.822, 11.874], [6.86, 3.688, 12.284], [7.151, 4.893, 6.174], [1.87, 5.605, 8.49], [2.647, 4.184, 8.5], [4.549, 8.046, 6.512], [10.038, 4.964, 7.486], [6.986, 2.652, 9.718], [7.304, 5.316, 10.461], [6.469, 6.526, 9.832], [0.224, 9.252, 5.71], [7.604, 7.695, 9.785], [6.677, 8.81, 7.625], [5.818, 1.335, 11.606], [1.114, 0.074, 6.163], [10.056, 5.0, 5.855], [2.691, 8.866, 8.415], [0.391, 0.531, 7.531], [1.199, 5.136, 11.788], [1.769, 3.631, 11.464], [0.072, 7.45, 7.83], [1.223, 1.496, 5.381], [10.072, 5.792, 9.9], [10.126, 10.398, 12.081], [8.544, 4.627, 5.35], [2.878, 9.23, 9.989], [0.797, 4.043, 5.374], [1.331, 8.774, 13.282], [3.434, 2.932, 5.666], [6.736, 10.18, 9.842], [5.918, 7.465, 7.143], [4.088, 4.281, 7.765], [10.306, 6.548, 5.372], [4.604, 7.208, 13.361], [8.363, 1.619, 7.716], [0.286, 5.98, 8.51], [0.606, 2.486, 11.626], [2.669, 10.062, 6.216], [7.555, 5.137, 12.073], [9.507, 0.617, 8.338], [7.537, 9.067, 8.971], [5.611, 6.534, 8.436], [2.092, 7.518, 6.202], [8.942, 9.605, 8.443], [4.738, 3.371, 6.568], [8.479, 1.827, 11.785], [9.93, 1.198, 9.759], [7.131, 2.637, 8.105], [1.788, 3.089, 7.628], [9.159, 5.258, 12.276], [5.706, 2.26, 7.339], [6.842, 6.506, 6.206], [7.002, 6.254, 13.118], [4.047, 10.376, 10.112], [9.953, 1.356, 11.349], [5.937, 6.794, 14.215], [5.367, 6.751, 10.954], [2.91, 3.299, 12.573], [3.266, 8.043, 11.045], [5.452, 9.224, 11.951], [1.43, 9.598, 10.6], [0.557, 9.082, 11.884], [10.349, 5.988, 11.47], [1.808, 2.898, 5.99], [3.081, 8.616, 6.85], [9.447, 0.929, 22.02], [2.452, 9.768, 25.708], [1.309, 9.667, 15.87], [5.953, 9.766, 25.704], [1.262, 1.7, 17.082], [0.702, 7.589, 21.572], [9.471, 8.74, 21.829], [4.204, 3.368, 25.27], [4.268, 6.147, 20.035], [4.143, 7.54, 21.554], [0.746, 1.003, 20.07], [9.285, 3.513, 21.734], [4.206, 4.838, 23.88], [7.705, 4.837, 23.888], [6.043, 5.137, 20.362], [2.462, 7.325, 25.653], [6.089, 0.919, 21.939], [0.702, 4.841, 23.892], [7.702, 3.364, 25.275], [6.292, 5.678, 18.204], [0.71, 8.962, 20.072], [9.452, 7.324, 25.66], [2.389, 10.166, 20.376], [0.563, 2.264, 21.58], [3.501, 3.642, 20.632], [6.004, 3.502, 21.59], [2.456, 8.777, 21.908], [2.456, 4.517, 25.7], [7.707, 2.112, 23.689], [4.331, 2.195, 21.616], [4.211, 7.366, 23.694], [0.695, 2.115, 23.694], [2.42, 6.155, 21.89], [5.956, 5.955, 24.176], [0.7, 10.086, 23.895], [7.706, 7.364, 23.698], [7.726, 6.277, 20.342], [4.201, 10.086, 23.888], [9.451, 4.515, 25.708], [9.482, 5.035, 20.35], [2.437, 5.119, 19.932], [4.204, 8.617, 25.281], [9.548, 10.155, 20.24], [0.702, 8.62, 25.288], [9.453, 5.956, 24.184], [7.656, 3.806, 19.646], [5.954, 2.072, 25.64], [7.703, 8.616, 25.284], [4.202, 2.111, 23.689], [6.427, 3.336, 17.05], [7.705, 10.084, 23.89], [5.954, 7.322, 25.654], [5.733, 10.01, 20.149], [0.701, 3.368, 25.278], [8.464, 1.403, 19.813], [5.954, 0.7, 24.171], [0.705, 7.367, 23.703], [9.451, 9.767, 25.712], [2.451, 0.703, 24.177], [5.95, 4.514, 25.701], [7.69, 7.795, 21.635], [2.401, 1.194, 22.066], [0.632, 6.311, 19.943], [9.585, 6.196, 22.033], [2.451, 2.076, 25.645], [9.451, 0.704, 24.178], [7.699, 2.31, 21.49], [2.456, 5.957, 24.178], [7.691, 9.267, 20.118], [9.449, 2.073, 25.651], [0.84, 3.876, 20.425], [5.884, 6.227, 22.063], [6.003, 9.488, 18.016], [2.782, 3.081, 14.439], [5.394, 4.828, 16.986], [1.605, 5.056, 17.909], [5.738, 5.65, 15.313], [7.439, 2.235, 18.282], [9.301, 2.767, 17.707], [1.296, 8.147, 15.051], [4.522, 7.332, 17.158], [3.989, 4.487, 17.895], [2.804, 0.662, 16.833], [6.361, 8.113, 15.126], [9.337, 5.834, 18.215], [5.859, 8.736, 21.766], [10.38, 7.609, 11.654], [0.419, 6.316, 17.489], [9.647, 0.953, 15.376], [9.953, 1.178, 17.015], [1.182, 7.776, 17.792], [4.097, 8.838, 19.96], [6.133, 1.597, 19.263], [7.654, 0.973, 17.134], [5.317, 8.715, 16.601], [9.792, 10.241, 18.042], [3.998, 1.718, 17.34], [0.1, 6.806, 15.605], [2.699, 1.34, 14.866], [4.088, 9.84, 15.967], [2.802, 7.438, 15.212], [1.383, 3.88, 14.954], [2.515, 10.123, 18.229], [4.132, 3.735, 15.28]]}, "run_times": ["melt and quench of 2 cells with the learned potential PET-MAD, 64 runs (176 atoms): 2,245 to 7,920 s each on 4 vCPUs (AMD EPYC, Intel Xeon).", "r²SCAN relaxation, 128 runs (176 atoms): 134 to 1,519 s each on 16 vCPUs (AMD EPYC, Intel Xeon).", "HSE06 single point, 4 runs (176 atoms): 613 to 1,022 s each on 16 vCPUs (AMD EPYC, Intel Xeon)."]}